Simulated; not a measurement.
{"formula": "CeThS4", "space_group": "P4/mmm", "property": "refractive index and optical absorption", "method": {"name": "r²SCAN by independent particles, moved to HSE06's gap, without excitons, local fields, phonons or spin–orbit coupling", "program": "dft", "known_error": "In our tests on 54 crystals with direct gaps over 1.2 eV, it missed the refractive index measured below the gap by 3% on average, while Abbe numbers were about a quarter too high, and absorption near the edge was often only half the measured."}, "notes": ["r²SCAN misplaces the f levels of Ce, so the transitions from or to them are unreliable.", "The onsets share the error of HSE06's gap. In our three tests on gaps that end in an empty f level, HSE06 without spin–orbit coupling lay 0 to 1.1 eV above the measured optical gap.", "The remaining notes are on the crystal's structure and ground state.", "r²SCAN leaves the 4f electron of trivalent Ce at the Fermi level, which can make an insulator a metal. A partly filled 4f shell has several states in r²SCAN, and a calculation can end in one that is up to 0.1 eV per atom above the lowest."], "caution": "Some of these results are doubtful; see the notes after them.", "values": {"refractive_index_at_long_wavelengths": 2.93, "electronic_permittivity": 8.57, "refractive_index_at_589_nm": 4.26, "refractive_index_at_589_nm_by_polarisation": {"across c": 4.24, "along c": 4.28}, "birefringence_at_long_wavelengths": 0.011, "birefringence_at_589_nm": 0.036, "abbe_number": null, "onset_of_direct_absorption_at_1_per_μm_eV": 2.03, "onset_above_band_gap_eV": 0.42, "onset_of_direct_absorption_at_10_per_μm_eV": 2.13, "direct_absorption_at_589_nm_per_μm": 6.1, "efficiency_of_an_ideal_solar_cell_0.5_μm_thick_by_direct_absorption_percent": 17.2}, "structure": {"cell": {"a": 4.685, "c": 6.619}, "sites": [["Ce", "1a", 0, 0, 0], ["Th", "1d", 0.5, 0.5, 0.5], ["S", "4i", 0, 0.5, 0.247]], "relaxed_in": "r²SCAN", "starting_structure": "a calculated one from the Alexandria database"}, "ground_state": {"method": "r²SCAN", "program": "dft", "energy_above_hull_meV_per_atom": 28, "magnetic_order": "none"}, "notes_on_the_results": {"notes": ["Every transition is moved up by 0.87 eV, which makes the least direct gap 1.81 eV, as in HSE06. The band gap in HSE06 is 1.61 eV, and without phonons nothing is absorbed between the two.", "The transition across r²SCAN's least direct gap, at X, is forbidden or nearly so: its Kane energy 2|p|²/m is under 0.01 eV. The first transition at that point whose mean Kane energy is 1 eV or more lies 2.88 eV higher.", "The polarisations' onsets lie close together: their spread, from where one reaches 1 per μm to where all do, is 0.05 eV.", "Up to 9 eV, the mean ε₂, smoothed by 0.1 eV, has peaks of 12 at 2.4 eV, 9.4 at 5.2 eV and 11 at 7.6 eV.", "Light of 589 nm lies above the direct gap, so the index there is the real part of a complex one, which we haven't tested and which can change fast with the wavelength. The mean index doesn't rise from 656 nm to 486, where it is 3.55 and 2.97, so it has no Abbe number.", "Sunlight (AM1.5G) offers 25.1 mA/cm² above the band gap of 1.61 eV, of which a film 500 nm thick on a mirror, with no reflection at its front, absorbs 14.4 by direct transitions. With only the radiative loss of a perfect absorber with that gap, a film's efficiency would be 17.2%.", "Spin–orbit coupling, which is left out, narrows the least direct gap by 0.13 eV, and may move the onsets by as much.", "The remaining notes are on the crystal's structure and ground state.", "At its size, the gap in r²SCAN is typically 20 to 40% too narrow, by our tests, and can be under half the real one.", "Its Ce comes out tetravalent, with no moment, which is doubtful in a compound without N, O, F or Cl: in our tests Ce was trivalent in all 30 such compounds that had a gap and a measured structure, though most of their formulas ask for that. So the real crystal, if it exists, may have moments on Ce, and then a narrower gap or none, whatever the method's usual error."]}, "run_times": {"this_property": ["HSE06 single point with band energies (6 atoms, 108 k-points, bands at 5 k-points): 66 s on 16 vCPUs (AMD EPYC).", "r²SCAN single point with independent-particle optics (6 atoms, 216 k-points, 76 bands, k·p interpolation between the k-points): 47 s on 4 vCPUs (Intel Xeon).", "r²SCAN single point with independent-particle optics (6 atoms, 216 k-points, 1 k-point for the optics, 34 empty bands): 15 s on 4 vCPUs (Intel Xeon).", "Together these used 22 vCPU-minutes."]}}